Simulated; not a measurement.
{"formula": "CeTb2YN4", "space_group": "P2/m", "property": "relaxed structure and formation energy", "method": {"name": "r²SCAN", "program": "our DFT code", "known_error": "On compounds of trivalent lanthanides with 4f in the core in our tests, it missed measured volumes by 1.5% and five formation enthalpies by 0.1 eV per atom on average. Its competing phases and elements may have used any of our builds. Put on one zero, their energies agreed within 0.13 meV per atom in nine of ten, but about one magnetic run in fifty ended in another state."}, "notes": ["A learned potential took the relaxation's first steps, and DFT finished it. No distortion of lower symmetry was looked for, except any that an order of spins or orbitals brings, so the crystal may be unstable against one.", "The hull is built from a list of measured and predicted phases of these elements, in the same method. Most of those were relaxed by a learned potential and then loosely by DFT, which in a few left the potential's cell as it was.", "The states at the Fermi level are averaged over about 0.1 eV.", "A label such as Tb1 counts that element's sites, in the structure's order.", "Our list of phases has no other structure of this formula, so none was compared.", "Tb is calculated as trivalent, with its 4f electrons held in the core, so their moment and levels are left out. Its PAW file is pslibrary's, regenerated with an added f projector that was set by agreement with VASP.", "Holding 4f in the core leaves false steps in formation energy from one lanthanide to the next. The energy above the hull mostly cancels these steps. r²SCAN leaves the 4f electron of trivalent Ce at the Fermi level, which can make an insulator a metal. A partly filled 4f shell has several states in r²SCAN, and a calculation can end in one that is up to 0.1 eV per atom above the lowest. A frozen 4f shell overstates the lanthanides' contraction.", "r²SCAN can give a metal moments that are too large, or that the real one lacks, and can choose the wrong order.", "The moment on Ce is the spin alone, without the orbital moment, which opposes the spin and is usually larger."], "caution": "Some of these results are doubtful; see the notes after them.", "structure": {"cell": {"a": 6.065, "b": 3.504, "c": 6.065, "beta": 109.34}, "sites": [["Ce", "1a", 0, 0, 0], ["Tb", "1f", 0, 0.5, 0.5], ["Tb", "1g", 0.5, 0, 0.5], ["Y", "1e", 0.5, 0.5, 0], ["N", "2m", 0.2504, 0, 0.7512], ["N", "2n", 0.2521, 0.5, 0.2513]], "relaxed_in": "r²SCAN", "before_relaxation": {"source": "a calculated one from the Alexandria database", "space_group": "P2/m", "cell": {"a": 6.067, "b": 3.513, "c": 6.068, "beta": 109.31}, "sites": [["Ce", "1a", 0, 0, 0], ["Tb", "1f", 0, 0.5, 0.5], ["Tb", "1g", 0.5, 0, 0.5], ["Y", "1e", 0.5, 0.5, 0], ["N", "2m", 0.2481, 0, 0.7529], ["N", "2n", 0.2488, 0.5, 0.2482]]}}, "values": {"formation_energy_eV_per_atom": -1.876, "energy_above_hull_meV_per_atom": 10, "band_gap_eV": 0.0, "states_at_fermi_level_per_eV_per_atom": 0.45, "unenhanced_sommerfeld_coefficient_mJ_per_K2_per_mol_of_atoms": 1.07, "density_g_per_cm3": 8.23, "volume_Å3_per_atom": 15.2, "magnetic_order_without_the_4f_moments_of_Tb": "ferromagnetic", "kind_of_order_is_decided_in_this_method": false, "net_moment_without_the_4f_moments_of_Tb_μB_per_formula_unit": 0.53, "dimensions_of_bonding": 3, "is_polar": false, "nearest_neighbours_Å": {"Ce–N": 2.47, "Tb–N": 2.47, "Y–N": 2.47}, "neighbours": {"Ce": "6 N (2 at 2.47 and 4 at 2.49 Å), 6 Tb (4 at 3.50 and 2 at 3.51 Å), 4 Y at 3.50 Å and 2 Ce at 3.50 Å [CeN₆ octahedron]", "Tb1": "6 N at 2.48 Å, 4 Ce at 3.50 Å, 6 Tb at 3.50 Å and 2 Y at 3.51 Å [TbN₆ octahedron]", "Tb2": "6 N (4 at 2.47 and 2 at 2.48 Å), 4 Y at 3.50 Å, 6 Tb at 3.50 Å and 2 Ce at 3.51 Å [TbN₆ octahedron]", "Y": "6 N at 2.47 Å, 6 Tb (4 at 3.50 and 2 at 3.51 Å), 4 Ce at 3.50 Å and 2 Y at 3.50 Å [YN₆ octahedron]", "N1": "1 Ce at 2.47 Å, 2 Y at 2.47 Å and 3 Tb at 2.48 Å", "N2": "1 Y at 2.47 Å, 3 Tb (2 at 2.47 and 1 at 2.48 Å) and 2 Ce at 2.49 Å"}, "lowest_mixture_of_other_formulas": [{"formula": "CeTb5N6", "space_group": "C2/m", "share_of_atoms": 0.6, "formation_energy_eV_per_atom": -1.902, "structure_is_from": "Alexandria"}, {"formula": "YN", "space_group": "Fm-3m", "share_of_atoms": 0.25, "formation_energy_eV_per_atom": -1.959, "structure_is_from": "the Materials Project"}, {"formula": "CeN", "space_group": "Fm-3m", "share_of_atoms": 0.15, "formation_energy_eV_per_atom": -1.7, "structure_is_from": "the Materials Project"}], "energy_above_that_mixture_meV_per_atom": 10}, "notes_on_the_results": {"notes": ["Another state ties with parallel spins, which are shown by convention.", "Through its 6 N, Ce shares edges with 2 Ce, 6 Tb and 4 Y, and corners with 6 Tb. Through its 6 N, Tb1 shares edges with 4 Ce, 6 Tb and 2 Y, and corners with 6 Y. Through its 6 N, Tb2 shares edges with 2 Ce, 6 Tb and 4 Y, and corners with 6 Ce. Through its 6 N, Y shares edges with 4 Ce, 6 Tb and 2 Y, and corners with 6 Tb.", "The formation energy is relative to fcc Ce, hcp Tb (taken without spin, though weak 5d moments would lower that metal by about 20 meV per atom in r²SCAN with 4f frozen), hcp Y (ferromagnetic in r²SCAN, unlike the real metal; the moments lower that metal by about 40 meV per Y atom) and N₂ molecules.", "The magnetic order is undecided, since the lowest states are too close to rank with confidence."]}, "run_times": {"relaxation_and_ground_state": ["The learned potential PET-OMat, first guess at the structure, which DFT may not use (8 atoms): 11 s on 4 vCPUs (AMD EPYC).", "Our DFT code, r²SCAN single point, 9 runs (8 atoms): from 12 s (80 k-points, spin-polarised) to 23 s (288 k-points, spin-polarised, light settings) on 4 vCPUs (Intel Xeon), summing to 2.9 min.", "Our DFT code, r²SCAN single point, 12 runs (spin-polarised): from 7 s (16 atoms, 128 k-points, light settings) to 43 s (32 atoms, 72 k-points, light settings) on 16 vCPUs, summing to 3.7 min.", "Our DFT code, r²SCAN relaxation (8 atoms, 324 k-points, spin-polarised, 6 steps): 24 s on 16 vCPUs (Intel Xeon).", "Our DFT code, r²SCAN single point with band energies (8 atoms, 672 k-points, bands at 514 k-points, spin-polarised): 26 s on 16 vCPUs (Intel Xeon).", "Together these used 85 vCPU-minutes."]}}